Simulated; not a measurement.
{"formula": "MgNiSnO(PO4)2", "space_group": "Pnma", "property": "magnetic ground state among collinear orders", "method": {"name": "r²SCAN+U (U = 2.4 eV on Ni)", "program": "dft", "known_error": "On oxides and halides with a U in our tests, it told rightly whether a magnet has a net moment or is an antiferromagnet in 158 of 184, missed measured ordered moments by 0.3 μB on average, and gave an order to 10 of 11 that really have none. Its competing phases and elements may have used any of our builds. Put on one zero, their energies agreed within 0.13 meV per atom in nine of ten, but about one magnetic run in fifty ended in another state."}, "notes": ["The moments are spins alone, and a site's is that within a sphere whose radius is about 0.4 of its atom's shortest bond.", "A label such as O1 counts that element's sites, in the structure's order.", "The values with spin–orbit coupling rest on a further run, with no atom moved and the spins started along c. All the others leave it out.", "In our tests on oxides of divalent Mn or Ni, the gap in r²SCAN with a U was mostly too narrow, by up to 1.8 eV."], "caution": "Some of these results are doubtful; see the notes after them.", "values": {"magnetic_order": "ferromagnetic", "kind_of_order_is_decided_in_this_method": false, "net_moment_μB_per_formula_unit": 2.0, "magnetisation_T": 0.14, "site_moments_μB": {"Ni": 1.73, "O1": 0.07, "O4": 0.05}, "with_spin_orbit": {"sizes_of_spin_moments_μB": {"Ni": 1.73}, "net_spin_moment_μB_per_formula_unit": 2.0}, "without_it_on_the_same_k_points": {"sizes_of_spin_moments_μB": {"Ni": 1.73}, "net_spin_moment_μB_per_formula_unit": 2.0}, "list_of_orders": [{"order": "spins opposed in none of the Ni–Ni pairs at 3.18 Å, none at 7.53 Å and all at 8.08 Å", "energy_meV_per_magnetic_atom": -0.1}, {"order": "spins opposed in none of the Ni–Ni pairs at 3.18 Å, none at 7.53 Å and half at 8.08 Å", "energy_meV_per_magnetic_atom": 0.0}, {"order": "spins opposed in none of the Ni–Ni pairs at 3.18 Å, all at 7.53 Å and half at 8.08 Å", "energy_meV_per_magnetic_atom": 0.0}, {"order": "parallel spins", "energy_meV_per_magnetic_atom": 0}, {"order": "spins opposed in all of the Ni–Ni pairs at 3.18 Å, none at 7.53 Å and all at 8.08 Å", "energy_meV_per_magnetic_atom": 0.8}]}, "structure": {"cell": {"a": 14.292, "b": 6.359, "c": 7.527}, "sites": [["Mg", "4c", 0.1855, 0.25, 0.0371], ["Ni", "4a", 0, 0, 0], ["Sn", "4c", 0.1183, 0.25, 0.6412], ["P", "4c", 0.3102, 0.25, 0.6257], ["P", "4c", 0.428, 0.25, 0.145], ["O", "4c", 0.0654, 0.25, 0.8822], ["O", "4c", 0.2339, 0.25, 0.4767], ["O", "4c", 0.2503, 0.25, 0.7989], ["O", "4c", 0.4769, 0.25, 0.3247], ["O", "4c", 0.4989, 0.25, 0.9935], ["O", "8d", 0.133, 0.5454, 0.1138], ["O", "8d", 0.1392, 0.5636, 0.6248]], "relaxed_in": "r²SCAN+U (U = 2.4 eV on Ni)", "starting_structure": "a calculated one from the Materials Project"}, "ground_state": {"method": "r²SCAN+U", "program": "dft", "energy_above_hull_meV_per_atom": 73}, "notes_on_the_results": {"notes": ["By their coarse meshes of k-points, the list's energies can be several meV off.", "The lowest orders that were compared lie within 1 meV per magnetic atom of each other, so in this method the crystal would order only below about 10 K, if at all, unless other pairs of spins couple more strongly.", "The magnetic order is undecided, since the lowest states are too close to rank with confidence. One of them has opposed spins and no net moment, and the values are for another.", "No state is clearly lower than this one, of those found from 14 collinear starts. The list's distances and energies, per Ni, are from rougher runs with fewer k-points, on the structure relaxed from parallel spins. With the full k-points, and relaxed only where that promised a gain, the best other state lies 0.1 meV per Ni lower. That is so slight that parallel spins are shown by convention. In the rougher runs, an opposed order at +0.8 meV per Ni has a gap in r²SCAN+U that is 0.28 eV wider than parallel spins'. The list leaves out further states, from +0.3 up."]}}